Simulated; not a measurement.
{"formula": "CsAcW2O7", "space_group": "P4/mmm", "property": "Bader charges", "method": {"name": "r²SCAN+U (U = 3 eV on W), with Bader's analysis of the density", "program": "our DFT code", "known_error": "In our tests on over 100 crystals, our DFT code's and VASP's mean charges of an element differed by 0.01 e in the median, and by about 0.3 e at most, in perchlorates, where our DFT code's match a calculation with all the electrons."}, "notes": ["Sites are numbered by element in the order of the structure's list, and are given only where an element's atoms differ by 0.05 e or more.", "A Bader charge is not an oxidation state: in a salt it's usually smaller, and in an alloy it also counts how the atoms share the space.", "Our own script averages the atoms' charges, and gives any maximum of the density on a bond between two like atoms of a non-metal or metalloid to those atoms.", "The values leave out spin–orbit coupling.", "The remaining notes are on the crystal's structure and ground state.", "The gap in r²SCAN+U may be too narrow, but a U on Mo or W can also open a gap in a crystal that is really a metal.", "The magnetic orders were compared without spin–orbit coupling, which is strong on W, and can change which is lowest.", "r²SCAN+U can choose the wrong magnetic order, or give one to a crystal that really has none.", "A U can give moments to a compound with one d electron that really has none, as it does the metal SrVO₃, and VO₂, whose ions really pair."], "caution": "The crystal's structure or ground state is in some doubt; see the notes after the results.", "structure": {"cell": {"a": 3.972, "c": 10.959}, "sites": [["Cs", "1a", 0, 0, 0], ["Ac", "1b", 0, 0, 0.5], ["W", "2h", 0.5, 0.5, 0.3012], ["O", "1d", 0.5, 0.5, 0.5], ["O", "2h", 0.5, 0.5, 0.1421], ["O", "4i", 0, 0.5, 0.3341]], "relaxed_in": "r²SCAN+U (U = 3 eV on W)", "starting_structure": "a calculated one from the Alexandria database"}, "values": {"mean_charges_e": {"Cs": 0.91, "Ac": 2.3, "W": 2.83, "O": -1.27}, "charges_of_unlike_sites_e": {"O1": -1.41, "O2": -1.09, "O3": -1.32}, "mean_basin_volumes_Å3": {"Cs": 34.7, "Ac": 19.0, "W": 10.3, "O": 14.1}}, "ground_state": {"method": "r²SCAN+U", "program": "our DFT code", "energy_above_hull_meV_per_atom": 28, "magnetic_order": "antiferromagnetic"}, "notes_on_the_results": {"notes": ["The remaining notes are on the crystal's structure and ground state.", "The lowest calculated mixture of competing phases rests on the fitted energy of W, with which that metal's compounds are usually off by 0.1 eV for each of its atoms, and seldom by over 0.3. Alloys and other metal-rich compounds of W are left out in r²SCAN+U, and one of them might lower the mixture."]}, "run_times": {"this_property": ["Our DFT code, r²SCAN+U single point with Bader charges (22 atoms, 147 k-points, spin-polarised): 31 s on 16 vCPUs (Intel Xeon)."]}}